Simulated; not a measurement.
{"formula": "CsRuBr6", "space_group": "F-43m", "property": "Mössbauer parameters", "of": {"nucleus": "99Ru"}, "method": {"name": "r²SCAN+rVV10", "program": "dft", "known_error": "In our tests its isomer shifts missed 11 measured ones by 0.06 mm/s on average, of a range of 1.9."}, "notes": ["The parameters are for atoms at rest. Velocities are for the γ ray of 89.4 keV. The coupling is eQVzz, for the excited level's tabulated quadrupole moment Q of +231 mb (Stone, IAEA, INDC(NDS)-0833, 2021).", "The hyperfine field rests on the calculated magnetic order, leaves out its orbital and dipolar parts, which can be as large, and isn't given as a value. In our tests on two oxides, with parallel spins, it was 0.9 and 2.9 times the measured one.", "The isomer shift is against Ru metal, from the density at the nucleus by a straight line that is fitted to the measured shifts of 11 sites. Four of those are complex ions, which we calculated in salts of our own choice. We haven't compared this nucleus's calculated couplings with measured ones.", "The gradients are those of the magnetic state, whose order, uneven filling of the orbitals or slight distortion can give a site a gradient or an asymmetry that the structure's symmetry forbids.", "The gradient at Ru depends on how its open d shell is filled, which spin–orbit coupling, left out here, can change. In our tests on four salts of Fe with nearly degenerate d orbitals, the splittings were mostly 1.6 to 3 times too large.", "The remaining notes are on the crystal's structure and ground state.", "Without a U, the gap in r²SCAN+rVV10 of a compound with moments on an open d shell can be several times too narrow.", "r²SCAN+rVV10 can choose the wrong magnetic order, or give one to a crystal that really has none."], "caution": "The crystal's structure or ground state is in some doubt; see the notes after the results.", "structure": {"cell": {"a": 10.409}, "sites": [["Cs", "4a", 0, 0, 0], ["Ru", "4c", 0.25, 0.25, 0.25], ["Br", "24g", 0.0125, 0.25, 0.25]], "relaxed_in": "r²SCAN+rVV10", "starting_structure": "a calculated one, made by putting other elements into a structure from the Materials Project or the Crystallography Open Database and relaxing it with the learned potential PET-OMat"}, "values": {"sites": {"Ru": {"isomer_shift_mm_per_s": -0.28, "quadrupole_coupling_mm_per_s": -0.01, "Vzz_1e21_V_per_m2": -0.16, "asymmetry": 0, "Vzz_axis": "along ⟨100⟩ (towards a neighbouring Br)", "contact_hyperfine_field_T": null}}}, "ground_state": {"method": "r²SCAN+rVV10", "program": "dft", "energy_above_hull_meV_per_atom": 53, "magnetic_order": "antiferromagnetic"}, "notes_on_the_results": {"notes": ["At Ru the calculation gives a contact hyperfine field of size 40.1 T.", "By Löwdin's projections, Ru's d orbitals hold 6.56 electrons, and dxy + dx²−y² − (dxz + dyz)/2 − dz² is −0.01, with z along the axis of Vzz. These counts move charge from anions to cations, so they compare only between sites with like neighbours, and to about 0.03 electron. A positive imbalance makes Vzz more positive, but uneven p orbitals, which aren't counted, often outweigh it.", "The structure's symmetry would allow no gradient at Ru, but the magnetic order, or a distortion too slight to be shown, breaks that symmetry.", "The remaining notes are on the crystal's structure and ground state.", "In its magnetic order, a distortion strains the crystal by up to 0.8% and shifts atoms by up to 0.02 Å, which is averaged out in the structure that is given.", "The ground state leaves out spin–orbit coupling, which is strong on Ru, and can change or remove the moments, and with them the order and any gap."]}, "run_times": {"this_property": ["r²SCAN+rVV10 single point with electric field gradients (16 atoms, 64 k-points, spin-polarised): 18 s on 16 vCPUs (AMD EPYC).", "r²SCAN+rVV10 single point (16 atoms, 64 k-points, spin-polarised): 33 s on 16 vCPUs (Intel Xeon).", "Together these used 14 vCPU-minutes."]}}